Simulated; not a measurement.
{"formula": "TiCrAs2", "space_group": "P-3m1", "property": "surface energy and work function", "of": {"face": "(0 0 0 1)", "termination": "half a plane of Cr, with As at 1.38 Å beneath it as cut"}, "method": {"name": "r²SCAN on a slab", "program": "dft", "known_error": "In our r²SCAN tests on four faces of Fe and Ni, work functions were 0.25 to 1.0 eV too low, and Fe's mean surface energy matched measurement; other magnets' are untested."}, "notes": ["The slab was started in the crystal's magnetic order, and no other was tried at the face.", "The surface stress is rough: in our test on one face of a metal, it went from 0.8 to 1.9 N/m with the mesh and the thickness.", "The moments are sizes, for each element's outermost atoms, however deep those lie. Each is within a sphere whose radius is about 0.4 of its atom's shortest bond, so a change in that bond at the face changes the value by that alone.", "The cut leaves half of one plane on each side, and a face that ends in a whole plane can have very different values.", "The cut breaks 26.5 Cr–As (2.54 to 2.57 Å) and 8.8 Ti–Cr (3.01 Å) bonds per nm², for the two new faces together.", "The slab is bare and stoichiometric. A learned potential (PET-OMat) chose its cut and starting positions, from which r²SCAN relaxed it. A reconstruction may have been missed, and no other thickness was tried.", "The remaining notes are on the crystal's structure and ground state.", "A non-collinear magnetic order, of which none was calculated, may be lower.", "r²SCAN can give a metal moments that are too large, or that the real one lacks, and can choose the wrong order."], "caution": "The crystal's structure or ground state is in some doubt; see the notes after the results.", "values": {"surface_energy_J_per_m2": 1.8, "work_function_eV": 3.68, "tensile_surface_stress_averaged_over_directions_N_per_m": -0.2, "outer_atoms_move_out_from_slab_middle_A": {"Cr": -0.15}, "moment_within_spheres_of_topmost_atoms_μB": {"Cr": 3.55}, "their_moment_within_spheres_in_the_crystal_μB": {"Cr": 2.89}}, "structure": {"cell": {"a": 3.619, "c": 6.014}, "sites": [["Ti", "1a", 0, 0, 0], ["Cr", "1b", 0, 0, 0.5], ["As", "2d", "1/3", "2/3", 0.2593]], "relaxed_in": "r²SCAN", "starting_structure": "a calculated one from the Materials Project", "slab": {"atoms": 32, "thickness_A": 12.0, "surface_cell": {"a": 3.64, "b": 12.45, "gamma": 90.0}}}, "ground_state": {"method": "r²SCAN", "program": "dft", "energy_above_hull_meV_per_atom": 0, "magnetic_order": "antiferromagnetic"}, "notes_on_the_results": {"notes": ["Another cut of this face gives 1.76 J/m², as the mean of its two sides.", "The remaining notes are on the crystal's structure and ground state.", "In its magnetic order, a distortion strains the crystal by up to 0.7% and shifts atoms by up to 0.10 Å, which is averaged out in the structure that is given."]}, "run_times": {"this_property": ["The learned potential PET-OMat, first guess at the structure, which DFT may not use (16 atoms): 10 s on 4 vCPUs (AMD EPYC).", "The learned potential PET-OMat, screening and relaxations of candidate slabs, 3 runs (at most 96 atoms): from 75 s (1 face) to 2.1 min (9 faces) on 16 vCPUs (AMD EPYC), summing to 4.7 min.", "r²SCAN relaxation in a fixed cell, 3 runs (32 atoms, 30 k-points, spin-polarised, cell with vacuum): from 83 s to 93 s (both of those: 6 steps) on 16 vCPUs (Intel Xeon), summing to 4.4 min.", "r²SCAN single point, 2 runs (32 atoms, 75 k-points, spin-polarised, cell with vacuum): 2.1 to 2.4 min each on 4 vCPUs (Intel Xeon 6975P-C).", "r²SCAN single point, 6 runs (spin-polarised): from 47 s (16 atoms, 825 k-points) to 6.3 min (64 atoms, 35 k-points, cell with vacuum) on 16 vCPUs, summing to 14 min.", "r²SCAN relaxation in a fixed cell, 2 runs (spin-polarised, cell with vacuum): 5 s (32 atoms, 30 k-points, 6 steps) and 8 s (64 atoms, 20 k-points, 5 steps) on one H100 GPU.", "Together these used 6.5 vCPU-hours and 13 s of an H100.", "These runs were for 5 cuts of its faces together."]}}